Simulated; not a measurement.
{"formula": "Ca2Pt2Zn3", "space_group": "C2/m", "property": "relaxed structure and formation energy", "method": {"name": "r²SCAN", "program": "our DFT code", "known_error": "On alloys and other crystals with few anions or none in our tests, it missed measured formation enthalpies by 0.05 eV per atom and volumes by 1.5% on average. Its competing phases and elements may have used any of our builds. Put on one zero, their energies agreed within 0.13 meV per atom in nine of ten, but about one magnetic run in fifty ended in another state."}, "notes": ["A learned potential took the relaxation's first steps, and DFT finished it. No distortion of lower symmetry was looked for, except any that an order of spins or orbitals brings, so the crystal may be unstable against one.", "The values with spin–orbit coupling rest on a further run, with no atom moved. All the others leave it out. In our tests on six compounds, our DFT code and VASP differed by 0.01 eV per atom on average in the coupling's effect on the formation energy.", "The hull is built from a list of measured and predicted phases of these elements, in the same method. Most of those were relaxed by a learned potential and then loosely by DFT, which in a few left the potential's cell as it was.", "In our tests the cohesive energies of 22 transition metals missed by 0.4 eV per atom on average, and a compound carries its elements' errors in proportion.", "The states at the Fermi level are averaged over about 0.1 eV.", "A label such as Zn1 counts that element's sites, in the structure's order.", "The formation energy is relative to fcc Ca, fcc Pt and hcp Zn.", "Our list of phases has no other structure of this formula, so none was compared."], "values": {"formation_energy_eV_per_atom": -0.732, "energy_above_hull_meV_per_atom": 28, "cohesive_energy_eV_per_atom": 3.58, "band_gap_eV": 0.0, "states_at_fermi_level_per_eV_per_atom": 0.45, "unenhanced_sommerfeld_coefficient_mJ_per_K2_per_mol_of_atoms": 1.06, "density_g_per_cm3": 8.07, "volume_Å3_per_atom": 19.58, "magnetic_order": "none", "formation_energy_with_spin_orbit_eV_per_atom": -0.711, "band_gap_with_spin_orbit_eV": 0.0, "states_at_fermi_level_with_spin_orbit_per_eV_per_atom": 0.46, "dimensions_of_bonding": 3, "is_polar": false, "nearest_neighbours_Å": {"Pt–Zn": 2.57, "Ca–Pt": 2.93}, "neighbours": {"Ca": "4 Pt (1 at 2.93, 2 at 3.04 and 1 at 3.11 Å), 8 Zn at 3.10 to 3.41 Å and 3 Ca (2 at 3.70 and 1 at 3.74 Å)", "Pt": "5 Zn (2 at 2.57, 1 at 2.59 and 2 at 2.62 Å), 4 Ca (1 at 2.93, 2 at 3.04 and 1 at 3.11 Å) and 1 Pt at 3.04 Å", "Zn1": "4 Pt at 2.57 Å, 2 Zn at 2.83 Å and 6 Ca at 3.33 Å [distorted icosahedron]", "Zn2": "3 Pt (1 at 2.59 and 2 at 2.62 Å), 3 Zn (2 at 2.82 and 1 at 2.83 Å) and 5 Ca (1 at 3.10, 2 at 3.16 and 2 at 3.41 Å)"}, "lowest_mixture_of_other_formulas": [{"formula": "CaPtZn", "space_group": "Pnma", "share_of_atoms": 0.799, "formation_energy_eV_per_atom": -0.862, "structure_is_by_analogy": true}, {"formula": "Ca4Zn51", "space_group": "R-3", "share_of_atoms": 0.133, "formation_energy_eV_per_atom": -0.196, "structure_is_from": "the Materials Project"}, {"formula": "CaPt2Zn4", "space_group": "P4_2/mnm", "share_of_atoms": 0.068, "formation_energy_eV_per_atom": -0.65, "structure_is_from": "Alexandria"}], "energy_above_that_mixture_meV_per_atom": 28}, "structure": {"cell": {"a": 10.286, "b": 4.135, "c": 7.104, "beta": 114.89}, "sites": [["Ca", "4i", 0.3573, 0, 0.2285], ["Pt", "4i", 0.366, 0, 0.7966], ["Zn", "2a", 0, 0, 0], ["Zn", "4i", 0.1475, 0, 0.4383]], "relaxed_in": "r²SCAN", "before_relaxation": {"source": "a calculated one from the Alexandria database", "space_group": "C2/m", "cell": {"a": 10.297, "b": 4.186, "c": 7.116, "beta": 113.94}, "sites": [["Ca", "4i", 0.3564, 0, 0.2273], ["Pt", "4i", 0.3644, 0, 0.7956], ["Zn", "2a", 0, 0, 0], ["Zn", "4i", 0.1431, 0, 0.4402]]}}, "notes_on_the_results": {"notes": ["The relaxed crystal is itself among the listed phases, one from Alexandria.", "No lower state came from starting with parallel spins."]}, "run_times": {"relaxation_and_ground_state": ["The learned potential PET-MAD, first guess at the structure, which DFT may not use (7 atoms): 16 s on 4 vCPUs (AMD EPYC).", "Our DFT code, r²SCAN single point, 4 runs (7 atoms): from 11 s (72 k-points, spin-polarised) to 32 s (240 k-points, spin-polarised, light settings) on 4 vCPUs (AMD EPYC), summing to 81 s.", "Our DFT code, r²SCAN single point (7 atoms, 672 k-points): 12 s on 16 vCPUs (AMD EPYC).", "Our DFT code, r²SCAN relaxation (7 atoms, 288 k-points, 6 steps): 12 s on 16 vCPUs (AMD EPYC).", "Our DFT code, r²SCAN single point with band energies (7 atoms, 384 k-points, bands at 424 k-points): 13 s on 16 vCPUs (AMD EPYC).", "Our DFT code, r²SCAN single point with density of states (7 atoms, 144 k-points, 1,152-point k-mesh for the density of states): 10 s on 16 vCPUs (AMD EPYC).", "Our DFT code, r²SCAN+SOC single point with density of states (7 atoms, 144 k-points, 1,152-point k-mesh for the density of states): 29 s on 16 vCPUs (AMD EPYC).", "Together these used 27 vCPU-minutes."]}}